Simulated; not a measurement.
{"title": "On bare β-Ga₂O₃(010), one Ga atom takes 3 hfac", "sort": "removal by an acid", "process": "A model of a step in thermal atomic layer etching. Materials and reagents are varied systematically, so this pair needn't be a known or workable etch.", "surface": "bare β-Ga₂O₃(010). The reacting atom is one of the top Ga atoms, chosen for its low coordination. It starts with 3 O as neighbours.", "notation": "Each energy is that of its equation's right side less the left, so it's negative where energy is released. What isn't in square brackets is a gas. hfac is hexafluoroacetylacetonate.", "series": [{"series": "On oxides, a metal atom takes 3 hfac", "what_changes": "the surface", "here": "bare β-Ga₂O₃(010)"}, {"series": "On bare β-Ga₂O₃(010), one Ga atom takes 3 of an anionic ligand", "what_changes": "the ligand", "here": "hfac"}, {"series": "On bare β-Ga₂O₃(010), one Ga atom takes one hfac after another", "what_changes": "their number", "here": 3}, {"series": "On oxides, a metal atom takes as many hfac as its valence", "what_changes": "the surface", "here": "bare β-Ga₂O₃(010)"}], "method": {"slab": "The slab was cut from the bulk crystal, with 6 planes, of which the lowest 2 are held. Its back is bare and relaxed. For this record DFT relaxed all but the 40 held atoms of the slab's 120 (Ga₄₈O₇₂), in a periodic cell of 11.59 by 12.21 Å at 104° (1.37 nm²) that is 27.5 Å high.", "dft": "Plane-wave PAW DFT in our DFT code, with a cutoff of 570 eV (around which the plane waves fade out), the Γ point alone, Gaussian smearing of 0.02 eV and a dipole correction. Each gas is one molecule in a box, at the same cutoff. Structures were converged on r²SCAN+rVV10's own forces, to 0.03 eV/Å unless a doubt says otherwise, by our optimiser, in which a learned potential only chooses the next point. Each energy is then a single point with a search for lower electronic states, magnetic ones included. The values in HSE06-D3(BJ), rev-vdW-DF2, RPBE and ωB97M-V are such single points on r²SCAN+rVV10's structures, and not those methods' own minima or saddles. RPBE has no dispersion term, so can put a state that dispersion binds, as it does a large adsorbed molecule, far too high.", "search": "Each changed surface was searched with the potential PET-MAD-S 1.6, learned from r²SCAN without spin, with D3(BJ) added, in 576 relaxations from random starts, short hot dynamics, ligands placed anew, hops of anions and hops of protons. Only forms in which every ligand is whole and bonded to the reacting atom, and no other metal atom has moved by over 1.6 Å, were counted. Those counts include a deeper search, from new starts and with more moves of anions, for the surface with 2 hfac on its Ga atom and 2 H on its O atoms, the surface with 3 hfac on its Ga atom and 3 H on its O atoms and the surface without its Ga atom and with 3 H in its place. The vacancy was also searched without the limit on moves, which gained 0.1 eV at most. More starts were then made from these states' forms and their relatives' (with other ligands, or more or fewer, on this slab or a like one), and most were first relaxed and ranked with a second learned potential. Such a start led DFT to the given form of [the surface with 3 hfac on its Ga atom and 3 H on its O atoms]. This record's counts and times leave out that ranking, and the starts that weren't kept. Molecules' shapes and spins were searched with the learned potential OrbMol-v2. DFT relaxed the lowest one or few of each, and its own lowest is given. A lower form may exist.", "crystal": "The bulk crystal is Ga₂O₃ in the space group C2/m, relaxed in r²SCAN+rVV10, with a 7×7×4 mesh of k-points."}, "known_errors": ["This sort missed our check against whether acetylacetone etches oxide powders continuously, a little or not at all, which tests only an order. Over 9 cases, the energy of an atom's whole removal from one flat face in r²SCAN+rVV10 put 7 of 20 like pairs (35%) in the measured order, where the mark was 75% and chance gives 50%. So these energies alone don't tell which oxides an acid etches. No other acid was tested. Split afterwards, 4 of 6 pairs of one valence were right, but only 3 of the other 14. The likely reason is that these energies lack the entropy of the gas that is used up, and so favour a metal that takes more ligands.", "A search with twice the effort and another seed led DFT to a form of one of the changed surfaces over 0.1 eV lower in 11 of 46 repeated cases (by up to 1.33 eV). Those repeats were made without any deeper search. On halides, slabs with 1.5 to 2.1 times the atoms changed 12 cases' energies by 0.076 eV on average (2.1% of their mean size), and by at most 0.22. VASP, on the same structures and where it found the same total moments, changed 26 cases' energies by 0.035 eV on average (1.3% of their mean size), and by at most 0.18. A finer k-mesh changed 24 cases' energies by 0.007 eV on average (0.2% of their mean size), and by at most 0.08.", "With two or more ligands on the atom, one search alone can miss a far lower form. ", "Molecules and crystals passed our check of the changes between like cases, against measured or tabulated enthalpies, which include the vibrations that these energies lack. r²SCAN+rVV10's mean errors, with their shares of the enthalpies' mean size, were 0.17 eV (5%) for 19 sublimations of halides, 0.10 eV (9%) for 13 gaseous dimers and adducts, 0.31 eV (33%) for 9 gas reactions that each exchange two to four F for Cl (half of it from InF₃ alone) and 0.33 eV (35%) for 4 reactions that form gaseous acetylacetonates. In the first two groups its values mostly lie above the enthalpies. On r²SCAN+rVV10's structures the four shares were 4, 8, 50 and 52% in HSE06-D3(BJ); 11, 10, 39 and 46% in rev-vdW-DF2; 43, 42, 41 and 53% in RPBE; 4, 5, 35 and 24% in ωB97M-V.", "Energies are electronic ones, extrapolated to no smearing, with no zero-point, thermal or entropy terms and no spin–orbit coupling. They hold for this slab and coverage, and the slab's size wasn't varied for this case.", "These are differences between minima. No barrier was calculated, nor any decomposition of the ligands, and each gas is the one written molecule, though some would condense or form larger ones."], "doubts": ["Some of these results are doubtful; see the notes after them."], "values": [{"quantity": "energy to take up the last ligand from its acid", "definition": "[the surface with 2 hfac on its Ga atom and 2 H on its O atoms] + Hhfac → [the surface with 3 hfac on its Ga atom and 3 H on its O atoms]", "eV": {"r²SCAN+rVV10": -2.69, "HSE06-D3(BJ)": -2.41, "rev-vdW-DF2": -2.14, "RPBE": -0.17, "ωB97M-V": -2.9}, "agreement": "The 4 methods with dispersion agree on the sign, and span 0.76 eV, or 28% of r²SCAN+rVV10's value. RPBE, without dispersion, has the same sign as r²SCAN+rVV10."}, {"quantity": "energy for the atom to leave with its ligands", "definition": "[the surface with 3 hfac on its Ga atom and 3 H on its O atoms] → [the surface without its Ga atom and with 3 H in its place] + Ga(hfac)₃", "eV": {"r²SCAN+rVV10": 4.24, "HSE06-D3(BJ)": 3.89, "rev-vdW-DF2": 3.28, "RPBE": -0.07, "ωB97M-V": 4.49}, "agreement": "The 4 methods with dispersion agree on the sign, and span 1.21 eV, or 29% of r²SCAN+rVV10's value. RPBE, without dispersion, has the opposite sign to r²SCAN+rVV10."}, {"quantity": "energy of the whole removal from this site", "definition": "[the starting surface] + 3 Hhfac → [the surface without its Ga atom and with 3 H in its place] + Ga(hfac)₃", "eV": {"r²SCAN+rVV10": -4.37, "HSE06-D3(BJ)": -4.06, "rev-vdW-DF2": -3.8, "RPBE": -3.24, "ωB97M-V": -4.29}, "agreement": "The 4 methods with dispersion agree on the sign, and span 0.57 eV, or 13% of r²SCAN+rVV10's value. RPBE, without dispersion, has the same sign as r²SCAN+rVV10."}, {"quantity": "energy of the whole removal from the bulk crystal", "definition": "[one Ga atom's share of the bulk crystal] + 3 Hhfac → Ga(hfac)₃ + 1.5 H₂O", "eV": {"r²SCAN+rVV10": -0.39, "HSE06-D3(BJ)": -0.19, "rev-vdW-DF2": -0.28, "RPBE": -0.32, "ωB97M-V": -0.36}, "agreement": "The 4 methods with dispersion agree on the sign, and span 0.20 eV, or 51% of r²SCAN+rVV10's value. RPBE, without dispersion, has the same sign as r²SCAN+rVV10."}], "notes": ["In the search for the surface with 2 hfac on its Ga atom and 2 H on its O atoms, the learned potential met a form 0.32 eV below its own lowest, in which a ligand was no longer bonded to the reacting atom, and which DFT didn't calculate. That form was passed over, so the state may be metastable.", "With 2 hfac, 1 of the surface's own O has changed site. That state's energy includes this, on which the methods can differ much.", "With 2 hfac, the Ga atom has moved 3.7 Å from its site, and is already partly removed.", "With 3 hfac, 1 of the surface's own O has changed site. That state's energy includes this, on which the methods can differ much.", "With 3 hfac, the Ga atom has moved 3.5 Å from its site, and is already partly removed.", "Around the vacancy, 1 of the surface's own O has changed site. That state's energy includes this, on which the methods can differ much."], "states": {"about": "All of these are r²SCAN+rVV10's, unless a key names another method. An atom's number is its place in the cell, and a bonded neighbour is any atom within about 1.3 times the sum of the covalent radii. A slab's gap and edges are those of the whole thin slab at its k-points, surface states and underside included, so they aren't the material's own. Where a molecule has no bound empty level, its LUMO is a state of its box. The dipole is the whole cell's, and is positive where its positive end is on top. Numbers differ from state to state. Positions are those of the reacting atom, its ligands and their bonded neighbours, or of the atoms around a vacancy, with the vacuum along +z.", "each": [{"state": "the starting surface", "formula": "Ga₄₈O₇₂", "bonded_neighbours_Å": {"Ga104": "O111 1.73, O116 1.79, O98 1.83"}, "bonds_that_tie_it_to_the_surface_Å": {"Ga104": [1.73, 1.79, 1.83]}, "bader_charges_e": {"Ga104": 1.85}, "gap_eV": {"r²SCAN+rVV10": 1.92, "HSE06-D3(BJ)": 3.11}, "band_edges_from_the_vacuum_eV": {"r²SCAN+rVV10": {"highest_filled": -6.41, "lowest_empty": -4.48}, "HSE06-D3(BJ)": {"highest_filled": -7.19, "lowest_empty": -4.08}}, "dipole_e_Å": 0.0}, {"state": "the surface with 2 hfac on its Ga atom and 2 H on its O atoms", "formula": "Ga₄₈C₁₀H₄O₇₆F₁₂", "other_starts_relaxed_by_dft_lie_higher_by_eV": [0.01, 0.06, 0.29, 0.38, 0.5], "bonded_neighbours_Å": {"Ga104": "O116 1.87, O112 1.89, O149 1.96, O137 1.98, O135 2.00, O123 2.23", "H121": "O98 0.98", "H122": "O111 0.97"}, "bonds_that_tie_it_to_the_surface_Å": {"Ga104": [1.87, 1.89]}, "ligands'_bonds_to_metal_atoms_Å": ["hfac: O123–Ga102 2.05, O123–Ga104 2.23, O135–Ga104 2.00", "hfac: O137–Ga104 1.98, O149–Ga104 1.96"], "rise_from_its_starting_place_Å": 1.79, "bader_charges_e": {"Ga104": 2.05, "O123": -1.23, "O135": -1.2, "O137": -1.21, "O149": -1.22, "sum over the ligands": -1.45}, "gap_eV": {"r²SCAN+rVV10": 1.44, "HSE06-D3(BJ)": 2.6}, "dipole_e_Å": 0.46}, {"state": "the surface with 3 hfac on its Ga atom and 3 H on its O atoms", "formula": "Ga₄₈C₁₅H₆O₇₈F₁₈", "other_starts_relaxed_by_dft_lie_higher_by_eV": [0.29, 0.37, 0.49, 2.12, 2.14, 2.32, 2.42], "bonded_neighbours_Å": {"Ga104": "O116 1.87, O112 1.90, O150 1.97, O138 1.97, O124 2.03, O164 2.25", "H121": "O98 0.98", "H122": "O111 0.97", "H123": "O118 1.02"}, "bonds_that_tie_it_to_the_surface_Å": {"Ga104": [1.87, 1.9]}, "ligands'_bonds_to_metal_atoms_Å": ["hfac: O124–Ga102 1.97, O124–Ga104 2.03", "hfac: O138–Ga104 1.97, O150–Ga104 1.97", "hfac: O152–Ga108 1.99, O164–Ga104 2.25, O164–Ga108 2.15"], "rise_from_its_starting_place_Å": 1.71, "bader_charges_e": {"Ga104": 2.05, "O124": -1.27, "O136": -1.13, "O138": -1.21, "O150": -1.2, "O152": -1.2, "O164": -1.25, "sum over the ligands": -2.25}, "gap_eV": {"r²SCAN+rVV10": 1.85, "HSE06-D3(BJ)": 3.02}, "band_edges_from_the_vacuum_eV": {"r²SCAN+rVV10": {"highest_filled": -5.98, "lowest_empty": -4.13}, "HSE06-D3(BJ)": {"highest_filled": -6.79, "lowest_empty": -3.76}}, "dipole_e_Å": 0.33}, {"state": "Hhfac", "formula": "C₅H₂O₂F₆", "bonded_neighbours_Å": {"H1": "O14 1.01"}, "bader_charges_e": {"H1": 0.65, "O14": -1.16}}, {"state": "the surface without its Ga atom and with 3 H in its place", "formula": "Ga₄₇H₃O₇₂", "other_starts_relaxed_by_dft_lie_higher_by_eV": [0.09, 0.23], "bonded_neighbours_Å": {"H120": "O98 0.98", "H121": "O110 0.97", "H122": "O115 0.97", "O98": "H120 0.98, Ga64 1.88, Ga88 1.96", "O115": "H122 0.97, Ga107 1.87, Ga86 2.17", "Ga85": "O99 1.89, O71 1.91, O93 1.95, O75 1.95, O114 1.97", "Ga88": "O109 1.82, O70 1.94, O98 1.96, O96 1.98, O113 2.21", "Ga86": "O111 1.84, O72 1.92, O94 2.00, O100 2.02, O115 2.17", "Ga101": "O109 1.77, O112 1.84, O99 1.89, O110 1.98", "O110": "H121 0.97, Ga103 1.92, Ga101 1.98", "Ga103": "O111 1.78, O97 1.87, O114 1.88, O110 1.92"}, "gap_eV": {"r²SCAN+rVV10": 1.98, "HSE06-D3(BJ)": 3.16}, "dipole_e_Å": 0.21}, {"state": "Ga(hfac)₃", "formula": "GaC₁₅H₃O₆F₁₈", "bonded_neighbours_Å": {"Ga1": "O30 1.95, O42 1.95, O28 1.95, O2 1.96, O16 1.96, O14 1.96"}, "bader_charges_e": {"Ga1": 2.1, "O2": -1.2, "O14": -1.2, "O16": -1.2, "O28": -1.2, "O30": -1.2, "O42": -1.2}, "homo_lumo_gap_eV": {"r²SCAN+rVV10": 3.34, "HSE06-D3(BJ)": 4.19}}, {"state": "H₂O", "formula": "H₂O", "bonded_neighbours_Å": {"H1": "O2 0.96"}, "bader_charges_e": {"H1": 0.57, "O2": -1.14}}]}, "notes_on_the_results": {"doubts": ["In the surface with 2 hfac on its Ga atom and 2 H on its O atoms the ligands come within 2.9 Å of their periodic images, so its energy is that of a crowded layer."]}, "run_times": ["r²SCAN+rVV10 relaxation in our DFT code, with the learned potential PET-MAD choosing the steps, 21 runs (120 to 165 atoms): 57 to 378 s each on 16 vCPUs (AMD EPYC, Intel Xeon, Intel Xeon 6975P-C).", "r²SCAN+rVV10 single point in our DFT code, with a search for lower electronic states, 21 runs (120 to 165 atoms): 66 to 358 s each on 16 vCPUs (AMD EPYC, AMD EPYC 9755, Intel Xeon).", "search for low forms with the learned potential PET-MAD and D3(BJ), 9 runs (122 to 165 atoms): 1,540 to 6,968 s each on 16 vCPUs (AMD EPYC, Intel Xeon).", "search for low forms with the learned potential PET-MAD and D3(BJ) (120 atoms): 2,287 s on 32 vCPUs (AMD EPYC).", "rev-vdW-DF2 single point in our DFT code, with a search for lower electronic states, 5 runs (120 to 165 atoms): 42 to 217 s each on 16 vCPUs (AMD EPYC, AMD EPYC 9755, Intel Xeon).", "RPBE single point in our DFT code, with a search for lower electronic states, 5 runs (120 to 165 atoms): 30 to 102 s each on 16 vCPUs (AMD EPYC, AMD EPYC 9755, Intel Xeon).", "HSE06-D3(BJ) single point in our DFT code, with a search for lower electronic states, 2 runs (120 to 122 atoms): 12 to 14 s each on one H200.", "ωB97M-V single point in our DFT code, with a search for lower electronic states, 2 runs (120 to 122 atoms): 27 to 41 s each on one H200.", "HSE06-D3(BJ) single point in our DFT code, with a search for lower electronic states (150 atoms): 533 s on 16 vCPUs (Intel Xeon).", "ωB97M-V single point in our DFT code, with a search for lower electronic states (150 atoms): 2,182 s on 16 vCPUs (AMD EPYC).", "HSE06-D3(BJ) single point in our DFT code, with a search for lower electronic states, 2 runs (122 to 165 atoms): 21 s each on one H100.", "ωB97M-V single point in our DFT code, with a search for lower electronic states, 2 runs (122 to 165 atoms): 35 to 46 s each on one H100.", "search for a molecule's low forms with the learned potential OrbMol-v2, 3 runs (3 to 43 atoms): 8 to 526 s each on 8 vCPUs (AMD EPYC).", "r²SCAN+rVV10 relaxation of a molecule in our DFT code, with the learned potential OrbMol-v2 choosing the steps, 3 runs (3 to 43 atoms): 14 to 105 s each on 16 vCPUs (AMD EPYC).", "r²SCAN+rVV10 single point of a molecule in our DFT code, with a search for lower electronic states, 2 runs (15 to 43 atoms): 29 to 116 s each on 16 vCPUs (AMD EPYC).", "rev-vdW-DF2 single point of a molecule in our DFT code, with a search for lower electronic states, 2 runs (15 to 43 atoms): 20 to 94 s each on 16 vCPUs (AMD EPYC).", "RPBE single point of a molecule in our DFT code, with a search for lower electronic states, 2 runs (15 to 43 atoms): 13 to 46 s each on 16 vCPUs (AMD EPYC).", "HSE06-D3(BJ) single point of a molecule in our DFT code, with a search for lower electronic states, 2 runs (15 to 43 atoms): 19 to 22 s each on one H200.", "ωB97M-V single point of a molecule in our DFT code, with a search for lower electronic states, 2 runs (15 to 43 atoms): 22 to 44 s each on one H200.", "r²SCAN+rVV10 single point of a molecule in our DFT code, with a search for lower electronic states (3 atoms): 32 s on 8 vCPUs (AMD EPYC).", "rev-vdW-DF2 single point of a molecule in our DFT code, with a search for lower electronic states (3 atoms): 18 s on 8 vCPUs (AMD EPYC).", "RPBE single point of a molecule in our DFT code, with a search for lower electronic states (3 atoms): 11 s on 8 vCPUs (AMD EPYC).", "HSE06-D3(BJ) single point of a molecule in our DFT code, with a search for lower electronic states (3 atoms): 20 s on 8 vCPUs (AMD EPYC).", "ωB97M-V single point of a molecule in our DFT code, with a search for lower electronic states (3 atoms): 66 s on 8 vCPUs (AMD EPYC).", "r²SCAN+rVV10 single point of the bulk crystal in our DFT code, with a search for lower electronic states (10 atoms): 12 s on 16 vCPUs (AMD EPYC).", "rev-vdW-DF2 single point of the bulk crystal in our DFT code, with a search for lower electronic states (10 atoms): 10 s on 16 vCPUs (AMD EPYC).", "RPBE single point of the bulk crystal in our DFT code, with a search for lower electronic states (10 atoms): 10 s on 16 vCPUs (AMD EPYC).", "HSE06-D3(BJ) single point of the bulk crystal in our DFT code, with a search for lower electronic states (10 atoms): 19 s on one H100.", "ωB97M-V single point of the bulk crystal in our DFT code, with a search for lower electronic states (10 atoms): 25 s on one H100."]}